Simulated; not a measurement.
{"formula": "Y2PdGeSi", "space_group": "C2/m", "property": "magnetic moments under pressure", "method": {"name": "r²SCAN, from cells of slightly less and more volume with the shape and atoms relaxed, at 0 K", "program": "dft", "known_error": "In our tests of r²SCAN on three strongly magnetic metals, the net moment's fall with pressure was within 12% of the measured one in two of them, but three times too small in YFe₂, and in 29 crystals whose d ln m/d ln V was 1 or more, another meta-GGA found no magnetic order in half, and typically differed by a factor of two in the rest."}, "notes": ["The remaining notes are on the crystal's structure and ground state.", "r²SCAN can give a metal moments that are too large, or that the real one lacks, and can choose the wrong order."], "values": {"log_moment_slope_with_log_volume": -0.1, "hydrostatic_bulk_modulus_GPa": 103}, "structure": {"cell": {"a": 10.591, "b": 4.248, "c": 10.238, "beta": 118.11}, "sites": [["Y", "4i", 0.0032, 0, 0.3259], ["Y", "4i", 0.1865, 0, 0.1081], ["Pd", "4i", 0.2692, 0, 0.6308], ["Ge", "4i", 0.4799, 0, 0.1178], ["Si", "4i", 0.368, 0, 0.4358]], "relaxed_in": "r²SCAN", "starting_structure": "a calculated one from the Open Quantum Materials Database"}, "ground_state": {"method": "r²SCAN", "program": "dft", "energy_above_hull_meV_per_atom": 0, "magnetic_order": "ferromagnetic"}, "notes_on_the_results": {"notes": ["With 2% less and more volume (steps of 0.02 in ln V), and the shape and atoms relaxed, in the same magnetic order, the pressure changes by +2.14 and −1.96 GPa, which is a bulk modulus of 103 GPa. Each 1% of volume changes a by 0.32%, b by 0.30% and c by 0.38%, and the angles too.", "The integral of the spin density's size, which is 0.14 μB per atom, changes by +0.13% when squeezed and by −0.27% when stretched, so d ln m/d ln V is −0.10. The net moment changes by +0.002 and −0.003 μB per formula unit."]}, "run_times": {"this_property": ["r²SCAN relaxation in a fixed cell, 7 runs (10 atoms, 480 k-points, spin-polarised): from 28 s (1 step) to 82 s (4 steps) on 16 vCPUs (AMD EPYC), summing to 6.3 min."]}}